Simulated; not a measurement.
{"formula": "C10H8Br2CuN2", "space_group": "C2/c", "property": "relaxed structure and formation energy", "method": {"name": "r²SCAN+rVV10", "program": "dft", "known_error": "On molecular and organic crystals with hydrogen in our tests, none with a Hubbard U, it put 14 formation energies 0.1 eV per atom below their measured enthalpies, and made volumes 5% too small, on average. Its competing phases and elements may have used any of our builds. Put on one zero, their energies agreed within 0.13 meV per atom in nine of ten, but about one magnetic run in fifty ended in another state."}, "notes": ["The hull is built from a list of measured and predicted phases of these elements, in the same method. Most of those were relaxed by a learned potential and then loosely by DFT, which in a few left the potential's cell as it was.", "In our tests the cohesive energies of 22 transition metals missed by 0.4 eV per atom on average, and a compound carries its elements' errors in proportion.", "The formation energy leaves out zero-point energy, which matters with so much hydrogen.", "The cohesive energy is relative to free atoms, and not to free molecules.", "An organic compound can lie far above the hull and still keep, since its bonds change only over high barriers.", "The groups are judged by their atoms' distances, and leave out bonds to metals.", "A label such as H1 counts that element's sites, in the structure's order.", "The formation energy is relative to N₂ molecules, H₂ molecules, fcc Cu, graphite and solid Br₂.", "Our list of phases has no other structure of this formula, so none was compared.", "r²SCAN binds monovalent Cu in halides too weakly against divalent Cu and the metal, by 0.3 to 0.5 eV for each Cu atom in our tests against measurement. So it makes the real CuCl, CuBr and CuI unstable, and halides with less Cu too stable.", "Without a U, the gap in r²SCAN+rVV10 of a compound with moments on an open d shell can be several times too narrow.", "r²SCAN+rVV10 can choose the wrong magnetic order, or give one to a crystal that really has none."], "caution": "Some of these results are doubtful; see the notes after them.", "values": {"formation_energy_eV_per_atom": -0.069, "energy_above_hull_meV_per_atom": 244, "cohesive_energy_eV_per_atom": 4.96, "band_gap_eV": 1.25, "gap_is_direct": false, "least_direct_gap_eV": 1.45, "density_g_per_cm3": 2.42, "volume_Å3_per_atom": 11.33, "magnetic_order": "ferromagnetic", "kind_of_order_is_decided_in_this_method": false, "net_moment_μB_per_formula_unit": 1.0, "covalent_groups_of_non_metals_per_formula_unit": {"C10H8N2": 1}, "dimensions_of_bonding": 0, "is_polar": false, "nearest_neighbours_Å": {"H–C": 1.08, "N–C": 1.33, "N–Cu": 2.02, "Cu–Br": 2.42}, "neighbours": {"N": "2 C at 1.33 and 1.35 Å (119° apart) and 1 Cu at 2.02 Å", "H1, H2, H3 and H4": "1 C at 1.08 Å", "Cu": "2 N at 2.02 Å (81° apart) and 4 Br (2 at 2.42 and 2 at 3.13 Å) [CuN₂Br₄ octahedron, uneven bonds, angles 81 to 97°]", "C1": "1 N at 1.35 Å and 2 C at 1.39 and 1.46 Å", "C2, C4 and C5": "1 H at 1.08 Å and 2 C at 1.39 Å (C–C–C 119°)", "C3": "1 H at 1.08 Å, 1 N at 1.33 Å and 1 C at 1.39 Å (N–C–C 123°)", "Br": "2 Cu at 2.42 and 3.13 Å (89° apart)"}, "shortest_distances_of_other_pairs_Å": {"Cu–C": 2.85, "Cu–Cu": 3.92}, "lowest_mixture_of_other_formulas": [{"formula": "NH4Br", "space_group": "P-43m", "share_of_atoms": 0.522, "formation_energy_eV_per_atom": -0.6, "structure_is_from": "the Materials Project"}, {"formula": "C", "share_of_atoms": 0.435}, {"formula": "Cu", "share_of_atoms": 0.043}], "energy_above_that_mixture_meV_per_atom": 244}, "measured": ["Measured at 120 K: a = 16.766 Å, b = 9.287 Å, c = 7.392 Å and β = 110.54° (Hammond et al., Inorganic Chemistry, 1999; COD 4321834). The relaxed volume is 3.2% smaller. In the measured cell, the relaxed fractional coordinates put every atom but H within 0.08 Å of its measured place, and every H within 0.18 Å. A measured place of H is often rough, above all where it was found with X-rays, which hardly see H and put it too near the atom that it is bonded to.", "Measured: volume 11.72 Å³/atom (120 K, diffraction)."], "structure": {"cell": {"a": 16.248, "b": 9.267, "c": 7.33, "beta": 109.12}, "sites": [["N", "8f", 0.0736, 0.2414, 0.3945], ["H", "8f", 0.06, 0.3963, 0.8512], ["H", "8f", 0.1699, 0.1247, 0.5888], ["H", "8f", 0.2005, 0.4137, 0.1137], ["H", "8f", 0.257, 0.3422, 0.7422], ["Cu", "4e", 0, 0.0754, 0.25], ["C", "8f", 0.0415, 0.3728, 0.3288], ["C", "8f", 0.0857, 0.4987, 0.4062], ["C", "8f", 0.1484, 0.2329, 0.5406], ["C", "8f", 0.1645, 0.489, 0.5546], ["C", "8f", 0.1962, 0.354, 0.6244], ["Br", "8f", 0.0948, 0.1093, 0.9435]], "relaxed_in": "r²SCAN+rVV10", "before_relaxation": {"source": "a measured one from the Crystallography Open Database", "space_group": "C2/c", "cell": {"a": 16.766, "b": 9.287, "c": 7.392, "beta": 110.54}, "sites": [["N", "8f", 0.0727, 0.2412, 0.3944], ["H", "8f", 0.0641, 0.4137, 0.8599], ["H", "8f", 0.1687, 0.1428, 0.5885], ["H", "8f", 0.1945, 0.4281, 0.1046], ["H", "8f", 0.2474, 0.3497, 0.7267], ["Cu", "4e", 0, 0.0738, 0.25], ["C", "8f", 0.0404, 0.3734, 0.3289], ["C", "8f", 0.0863, 0.4966, 0.4075], ["C", "8f", 0.1475, 0.2329, 0.5407], ["C", "8f", 0.164, 0.4886, 0.5545], ["C", "8f", 0.1956, 0.3578, 0.6253], ["Br", "8f", 0.0925, 0.1092, 0.95]]}}, "notes_on_the_results": {"notes": ["DFT reaches this structure both by itself and after a learned potential has taken the relaxation's first steps. No distortion of lower symmetry was looked for, except any that an order of spins or orbitals brings, so the crystal may be unstable against one.", "Another state ties with parallel spins, which are shown by convention.", "The lowest orders that were compared lie within 1 meV per magnetic atom of each other, so in this method the crystal would order only below about 10 K, if at all, unless other pairs of spins couple more strongly.", "Through its 2 N and 4 Br, Cu shares edges with 2 Cu. That count leaves out C.", "The strongest bonds, judged by their lengths, form separate CuC₁₀N₂H₈Br₂ groups, and the shortest contact between those is H–H at 2.51 Å. Between atoms other than H it is Cu–Br at 3.13 Å.", "The relaxed crystal is itself among the listed phases, and the Materials Project or the COD lists a sample in its space group.", "The magnetic order is undecided, since the lowest states are too close to rank with confidence.", "The gap depends on the order: in r²SCAN+rVV10 and on the same k-points, another state, with opposed spins and no net moment, has a gap that is 0.11 eV wider.", "The band gap runs from the top of the valence bands at the zone-boundary point k = (1, 0, 0) in the majority spin to the bottom of the conduction bands at a point near k = (0.08, 0.39, −0.03) in the other. The least direct gap within one spin lies at a point near k = (0, 0.42, 0). Here k is in the reciprocal axes of the conventional cell."]}, "run_times": {"relaxation_and_ground_state": ["The learned potential PET-MAD, first guess at the structure, which DFT may not use (46 atoms): 36 s on 4 vCPUs (AMD EPYC).", "r²SCAN+rVV10 single point, 14 runs: from 6 s (46 atoms, 16 k-points, light settings) to 30 s (92 atoms, 18 k-points, spin-polarised, light settings) on 16 vCPUs (AMD EPYC), summing to 3.4 min.", "r²SCAN+rVV10 relaxation, 6 runs (spin-polarised): from 14 s (46 atoms, 24 k-points, 2 steps) to 45 s (92 atoms, 40 k-points, 2 steps) on 16 vCPUs (AMD EPYC), summing to 2.9 min.", "r²SCAN+rVV10 single point with band energies, 2 runs (46 atoms, 80 k-points, spin-polarised): 45 s (bands at 28 k-points) and 46 s (bands at 64 k-points) on 16 vCPUs (AMD EPYC).", "Together these used 2.1 vCPU-hours."]}}